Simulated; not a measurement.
{"material": "Si₀.₅₉₃₇₅Ge₀.₄₀₆₂₅/Ge on Ge(110)", "family": "junctions of silicon, germanium and tin", "design": {"substrate": "Ge", "face": "110", "first": "Si0.59375Ge0.40625", "second": "Ge"}, "junction": "Si₀.₅₉₃₇₅Ge₀.₄₀₆₂₅/Ge on Ge(110)", "substrate": "Ge", "face": "110", "method": "VASP. Each layer is strained to the substrate's lattice and relaxed in r²SCAN+rVV10. Its band edges are HSE06's, plus the shift that spin–orbit coupling gives the valence edge in r²SCAN. A superlattice of the two, relaxed in r²SCAN, lines them up. An alloy's conduction edge is the centre of its lowest unfolded valley. Its valence edge comes from the centre of its cell's three top levels, split again by the standard three-band formula, with its parents' calculated splitting under this strain and the cell's own strength of spin–orbit coupling.", "check_against_measurements": {"summary": "Against 19 measured junctions on (001), the barrier for holes missed by 0.10 eV on average, which passed narrowly. Most were measured by only one laboratory each, 17 have pure silicon as one side, and only three differ in tin, by up to 10%. The four barriers for electrons all join silicon to alloys with at most 35% germanium, so those in germanium-rich or tin alloys are unchecked, as are junctions of germanium with its tin alloys, the (110) face and the gaps.", "properties": {"barrier for holes": {"bar": "met", "least_change_taken_as_resolved": "0.2 eV"}, "barrier for electrons": {"bar": "missed, with only four measured junctions against the six needed, though those were 0.05 eV off on average", "least_change_taken_as_resolved": "0.2 eV"}}}, "limits": "The atoms are at rest and the interfaces abrupt. Each layer is taken as coherent and uniform, whether or not it could be grown so. This method's gaps are mostly too small, by up to about 0.3 eV in cubic III–V compounds, 0.5 in cubic II–VI ones and 0.9 in ZnO, so it can close a narrow gap that is really open. Against the centre of the top levels in cells of 256 atoms, in r²SCAN without spin–orbit coupling, an alloy's valence edge was mostly within 0.04 eV, but up to 0.12 too low in alloys of very unlike anions, whose highest, partly localised level lay up to 0.18 above it. The small cell also mixes the valleys, so the conduction edge can lie 0.3 eV above the cell's lowest level, and is then uncertain by about 0.1.", "definition": "A barrier is the step in energy that a carrier meets in passing from the first layer into the second, as the mean of the superlattice's two interfaces. For electrons it is the second layer's conduction edge less the first's, and for holes the first layer's valence edge less the second's.", "barriers_eV": {"HSE06": {"electrons": 0.205, "holes": -0.277}, "HSE06 with spin–orbit coupling": {"electrons": 0.205, "holes": -0.359}}, "alignment_as_calculated": "of type II, with electrons in the first layer and holes in the second, whose edges lie 0.51 eV apart", "first_layer": {"material": "Si0.59375Ge0.40625", "cell": "one special quasirandom structure of 32 atoms", "unstrained_a_by_Vegards_law_A": 5.521, "mean_strain_in_plane_percent": 2.34, "strain_along_growth_axis_percent": -1.15, "mean_tensile_stress_in_plane_GPa": 4.8, "mean_bond_lengths_A": {"Ge–Ge": 2.468, "Si–Ge": 2.425, "Si–Si": 2.389}, "band_gap_eV": {"HSE06": 0.884, "HSE06 with spin–orbit coupling": 0.87}, "HSE06_valleys_above_conduction_edge_eV": {"Δ": [0.0, 0.0, 0.03], "X": [0.11, 0.11, 0.01], "L": [0.19, 0.2, 0.55, 0.54], "Γ": [1.2]}, "splitting_of_top_two_valence_bands_from_its_parents_under_this_strain_eV": 0.249, "small_cells_own_highest_level_above_the_valence_edge_eV": 0.001, "structure_before_relaxing": {"cell_A": [[7.99, 0.0, 0.0], [0.0, 11.3, 0.0], [0.0, 0.0, 7.7]], "symbols": ["Ge", "Si", "Si", "Si", "Ge", "Si", "Ge", "Si", "Ge", "Ge", "Si", "Si", "Si", "Ge", "Ge", "Ge", "Ge", "Si", "Si", "Si", "Si", "Si", "Si", "Ge", "Si", "Si", "Si", "Ge", "Si", "Ge", "Ge", "Si"], "positions_A": [[0.0, 0.0, 0.963], [0.0, 1.412, 2.888], [1.998, 2.825, 2.888], [1.998, 4.238, 0.963], [0.0, 0.0, 4.813], [0.0, 1.412, 6.738], [1.998, 2.825, 6.738], [1.998, 4.238, 4.813], [0.0, 5.65, 0.963], [0.0, 7.062, 2.888], [1.998, 8.475, 2.888], [1.998, 9.888, 0.963], [0.0, 5.65, 4.813], [0.0, 7.062, 6.738], [1.998, 8.475, 6.738], [1.998, 9.888, 4.813], [3.995, 0.0, 0.963], [3.995, 1.412, 2.888], [5.993, 2.825, 2.888], [5.993, 4.238, 0.963], [3.995, 0.0, 4.813], [3.995, 1.412, 6.738], [5.993, 2.825, 6.738], [5.993, 4.238, 4.813], [3.995, 5.65, 0.963], [3.995, 7.062, 2.888], [5.993, 8.475, 2.888], [5.993, 9.888, 0.963], [3.995, 5.65, 4.813], [3.995, 7.062, 6.738], [5.993, 8.475, 6.738], [5.993, 9.888, 4.813]]}, "structure_after_relaxing": {"cell_A": [[7.99, 0.0, 0.0], [0.0, 11.3, 0.0], [0.0, 0.0, 7.718]], "symbols": ["Ge", "Si", "Si", "Si", "Ge", "Si", "Ge", "Si", "Ge", "Ge", "Si", "Si", "Si", "Ge", "Ge", "Ge", "Ge", "Si", "Si", "Si", "Si", "Si", "Si", "Ge", "Si", "Si", "Si", "Ge", "Si", "Ge", "Ge", "Si"], "positions_A": [[0.028, 0.016, 0.981], [0.003, 1.481, 2.891], [2.006, 2.821, 2.906], [2.031, 4.228, 0.998], [-0.033, 0.023, 4.807], [-0.022, 1.448, 6.757], [2.01, 2.825, 6.74], [2.001, 4.26, 4.789], [-0.007, 5.581, 0.98], [0.001, 7.094, 2.92], [2.031, 8.463, 2.875], [2.003, 9.893, 0.995], [0.027, 5.611, 4.808], [0.005, 7.038, 6.727], [2.006, 8.479, 6.776], [2.033, 9.925, 4.794], [3.968, 0.021, 0.977], [3.994, 1.455, 2.919], [5.986, 2.799, 2.874], [5.959, 4.207, 0.975], [4.026, 0.029, 4.811], [4.019, 1.422, 6.728], [5.982, 2.805, 6.774], [5.99, 4.24, 4.814], [4.001, 5.605, 1.004], [3.994, 7.062, 2.891], [5.958, 8.455, 2.926], [5.988, 9.89, 0.998], [3.969, 5.629, 4.786], [3.99, 7.01, 6.758], [5.982, 8.471, 6.719], [5.957, 9.914, 4.789]]}}, "second_layer": {"material": "Ge", "cell": "four atoms", "unstrained_a_by_Vegards_law_A": 5.65, "mean_strain_in_plane_percent": 0.0, "strain_along_growth_axis_percent": -0.0, "mean_tensile_stress_in_plane_GPa": -0.1, "mean_bond_lengths_A": {"Ge–Ge": 2.447}, "band_gap_eV": {"HSE06": 0.812, "HSE06 with spin–orbit coupling": 0.716}, "HSE06_valleys_above_conduction_edge_eV": {"L": [-0.0, -0.0, 0.0, 0.0], "Γ": [0.09], "Δ": [0.24, 0.24, 0.24], "X": [0.44, 0.44, 0.44]}, "r2SCAN_splitting_of_top_two_valence_bands_eV": 0.0, "structure_before_relaxing": {"cell_A": [[3.995, 0.0, 0.0], [0.0, 5.65, 0.0], [0.0, 0.0, 3.995]], "symbols": ["Ge", "Ge", "Ge", "Ge"], "positions_A": [[0.0, 0.0, 0.999], [0.0, 1.412, 2.996], [1.998, 2.825, 2.996], [1.998, 4.238, 0.999]]}, "structure_after_relaxing": {"cell_A": [[3.995, 0.0, 0.0], [0.0, 5.65, 0.0], [0.0, 0.0, 3.995]], "symbols": ["Ge", "Ge", "Ge", "Ge"], "positions_A": [[0.0, 0.0, 0.999], [0.0, 1.412, 2.996], [1.998, 2.825, 2.996], [1.998, 4.238, 0.999]]}}, "superlattice_before_relaxing": {"cell_A": [[7.99, 0.0, 0.0], [0.0, 11.3, 0.0], [0.0, 0.0, 31.417]], "symbols": ["Ge", "Si", "Si", "Si", "Ge", "Si", "Ge", "Si", "Ge", "Ge", "Si", "Si", "Si", "Ge", "Ge", "Ge", "Ge", "Si", "Si", "Si", "Si", "Si", "Si", "Ge", "Si", "Si", "Si", "Ge", "Si", "Ge", "Ge", "Si", "Ge", "Si", "Si", "Si", "Ge", "Si", "Ge", "Si", "Ge", "Ge", "Si", "Si", "Si", "Ge", "Ge", "Ge", "Ge", "Si", "Si", "Si", "Si", "Si", "Si", "Ge", "Si", "Si", "Si", "Ge", "Si", "Ge", "Ge", "Si", "Ge", "Ge", "Ge", "Ge", "Ge", "Ge", "Ge", "Ge", "Ge", "Ge", "Ge", "Ge", "Ge", "Ge", "Ge", "Ge", "Ge", "Ge", "Ge", "Ge", "Ge", "Ge", "Ge", "Ge", "Ge", "Ge", "Ge", "Ge", "Ge", "Ge", "Ge", "Ge", "Ge", "Ge", "Ge", "Ge", "Ge", "Ge", "Ge", "Ge", "Ge", "Ge", "Ge", "Ge", "Ge", "Ge", "Ge", "Ge", "Ge", "Ge", "Ge", "Ge", "Ge", "Ge", "Ge", "Ge", "Ge", "Ge", "Ge", "Ge", "Ge", "Ge", "Ge", "Ge"], "positions_A": [[0.028, 0.016, 0.981], [0.003, 1.481, 2.891], [2.006, 2.821, 2.906], [2.031, 4.228, 0.998], [7.958, 0.023, 4.807], [7.969, 1.448, 6.757], [2.01, 2.825, 6.74], [2.001, 4.26, 4.789], [7.983, 5.581, 0.98], [0.001, 7.094, 2.92], [2.031, 8.463, 2.875], [2.003, 9.893, 0.995], [0.027, 5.611, 4.808], [0.005, 7.038, 6.727], [2.006, 8.479, 6.776], [2.033, 9.925, 4.794], [3.968, 0.021, 0.977], [3.994, 1.455, 2.919], [5.986, 2.799, 2.874], [5.959, 4.207, 0.975], [4.026, 0.029, 4.811], [4.019, 1.422, 6.728], [5.982, 2.805, 6.774], [5.99, 4.24, 4.814], [4.001, 5.605, 1.004], [3.994, 7.062, 2.891], [5.958, 8.455, 2.926], [5.988, 9.89, 0.998], [3.969, 5.629, 4.786], [3.99, 7.01, 6.758], [5.982, 8.471, 6.719], [5.957, 9.914, 4.789], [0.028, 0.016, 8.699], [0.003, 1.481, 10.609], [2.006, 2.821, 10.624], [2.031, 4.228, 8.716], [7.958, 0.023, 12.525], [7.969, 1.448, 14.475], [2.01, 2.825, 14.458], [2.001, 4.26, 12.507], [7.983, 5.581, 8.698], [0.001, 7.094, 10.638], [2.031, 8.463, 10.593], [2.003, 9.893, 8.713], [0.027, 5.611, 12.526], [0.005, 7.038, 14.445], [2.006, 8.479, 14.494], [2.033, 9.925, 12.512], [3.968, 0.021, 8.695], [3.994, 1.455, 10.637], [5.986, 2.799, 10.592], [5.959, 4.207, 8.693], [4.026, 0.029, 12.529], [4.019, 1.422, 14.446], [5.982, 2.805, 14.492], [5.99, 4.24, 12.532], [4.001, 5.605, 8.722], [3.994, 7.062, 10.609], [5.958, 8.455, 10.644], [5.988, 9.89, 8.716], [3.969, 5.629, 12.504], [3.99, 7.01, 14.476], [5.982, 8.471, 14.437], [5.957, 9.914, 12.507], [7.99, 0.0, 16.435], [7.99, 1.412, 18.432], [1.998, 2.825, 18.432], [1.998, 4.238, 16.435], [7.99, 0.0, 20.43], [7.99, 1.412, 22.427], [1.998, 2.825, 22.427], [1.998, 4.238, 20.43], [7.99, 0.0, 24.425], [7.99, 1.412, 26.423], [1.998, 2.825, 26.423], [1.998, 4.238, 24.425], [7.99, 0.0, 28.42], [7.99, 1.412, 30.418], [1.998, 2.825, 30.418], [1.998, 4.238, 28.42], [7.99, 5.65, 16.435], [7.99, 7.062, 18.432], [1.998, 8.475, 18.432], [1.998, 9.888, 16.435], [7.99, 5.65, 20.43], [7.99, 7.062, 22.427], [1.998, 8.475, 22.427], [1.998, 9.888, 20.43], [7.99, 5.65, 24.425], [7.99, 7.062, 26.423], [1.998, 8.475, 26.423], [1.998, 9.888, 24.425], [7.99, 5.65, 28.42], [7.99, 7.062, 30.418], [1.998, 8.475, 30.418], [1.998, 9.888, 28.42], [3.995, 0.0, 16.435], [3.995, 1.412, 18.432], [5.993, 2.825, 18.432], [5.993, 4.238, 16.435], [3.995, 0.0, 20.43], [3.995, 1.412, 22.427], [5.993, 2.825, 22.427], [5.993, 4.238, 20.43], [3.995, 0.0, 24.425], [3.995, 1.412, 26.423], [5.993, 2.825, 26.423], [5.993, 4.238, 24.425], [3.995, 0.0, 28.42], [3.995, 1.412, 30.418], [5.993, 2.825, 30.418], [5.993, 4.238, 28.42], [3.995, 5.65, 16.435], [3.995, 7.062, 18.432], [5.993, 8.475, 18.432], [5.993, 9.888, 16.435], [3.995, 5.65, 20.43], [3.995, 7.062, 22.427], [5.993, 8.475, 22.427], [5.993, 9.888, 20.43], [3.995, 5.65, 24.425], [3.995, 7.062, 26.423], [5.993, 8.475, 26.423], [5.993, 9.888, 24.425], [3.995, 5.65, 28.42], [3.995, 7.062, 30.418], [5.993, 8.475, 30.418], [5.993, 9.888, 28.42]]}, "superlattice_after_relaxing": {"cell_A": [[7.99, 0.0, 0.0], [0.0, 11.3, 0.0], [0.0, 0.0, 31.417]], "symbols": ["Ge", "Si", "Si", "Si", "Ge", "Si", "Ge", "Si", "Ge", "Ge", "Si", "Si", "Si", "Ge", "Ge", "Ge", "Ge", "Si", "Si", "Si", "Si", "Si", "Si", "Ge", "Si", "Si", "Si", "Ge", "Si", "Ge", "Ge", "Si", "Ge", "Si", "Si", "Si", "Ge", "Si", "Ge", "Si", "Ge", "Ge", "Si", "Si", "Si", "Ge", "Ge", "Ge", "Ge", "Si", "Si", "Si", "Si", "Si", "Si", "Ge", "Si", "Si", "Si", "Ge", "Si", "Ge", "Ge", "Si", "Ge", "Ge", "Ge", "Ge", "Ge", "Ge", "Ge", "Ge", "Ge", "Ge", "Ge", "Ge", "Ge", "Ge", "Ge", "Ge", "Ge", "Ge", "Ge", "Ge", "Ge", "Ge", "Ge", "Ge", "Ge", "Ge", "Ge", "Ge", "Ge", "Ge", "Ge", "Ge", "Ge", "Ge", "Ge", "Ge", "Ge", "Ge", "Ge", "Ge", "Ge", "Ge", "Ge", "Ge", "Ge", "Ge", "Ge", "Ge", "Ge", "Ge", "Ge", "Ge", "Ge", "Ge", "Ge", "Ge", "Ge", "Ge", "Ge", "Ge", "Ge", "Ge", "Ge", "Ge"], "positions_A": [[0.031, -0.017, 1.008], [0.002, 1.484, 2.887], [2.005, 2.822, 2.902], [2.031, 4.245, 1.006], [7.956, 0.028, 4.806], [7.967, 1.448, 6.756], [2.009, 2.822, 6.737], [2.001, 4.256, 4.787], [7.989, 5.594, 0.98], [0.002, 7.096, 2.925], [2.032, 8.455, 2.881], [2.003, 9.874, 0.999], [0.027, 5.604, 4.806], [0.005, 7.038, 6.722], [2.006, 8.481, 6.766], [2.033, 9.932, 4.788], [3.964, -0.008, 1.008], [3.993, 1.458, 2.922], [5.985, 2.801, 2.867], [5.959, 4.246, 0.997], [4.027, 0.034, 4.814], [4.02, 1.424, 6.73], [5.982, 2.803, 6.772], [5.99, 4.235, 4.813], [3.996, 5.619, 1.009], [3.992, 7.062, 2.901], [5.957, 8.447, 2.933], [5.987, 9.879, 1.008], [3.968, 5.622, 4.785], [3.989, 7.01, 6.75], [5.982, 8.472, 6.714], [5.956, 9.918, 4.787], [0.028, 0.016, 8.696], [0.003, 1.486, 10.601], [2.005, 2.825, 10.613], [2.03, 4.229, 8.707], [7.957, 0.018, 12.509], [7.962, 1.441, 14.453], [2.003, 2.795, 14.422], [2.001, 4.26, 12.497], [7.983, 5.581, 8.694], [0.001, 7.091, 10.638], [2.032, 8.459, 10.581], [2.003, 9.893, 8.706], [0.025, 5.606, 12.529], [-0.001, 7.05, 14.441], [2.002, 8.473, 14.456], [2.032, 9.931, 12.491], [3.968, 0.02, 8.693], [3.993, 1.459, 10.632], [5.985, 2.8, 10.58], [5.958, 4.208, 8.685], [4.027, 0.028, 12.519], [4.025, 1.422, 14.433], [5.988, 2.786, 14.454], [5.989, 4.241, 12.517], [4.0, 5.603, 8.711], [3.993, 7.058, 10.597], [5.957, 8.449, 10.638], [5.988, 9.888, 8.714], [3.969, 5.626, 12.49], [3.994, 7.042, 14.432], [5.986, 8.487, 14.424], [5.958, 9.919, 12.491], [7.986, 0.035, 16.407], [7.99, 1.409, 18.434], [1.997, 2.824, 18.436], [1.998, 4.219, 16.427], [7.992, -0.004, 20.431], [7.991, 1.413, 22.428], [1.999, 2.828, 22.43], [1.998, 4.241, 20.431], [7.991, 0.002, 24.429], [7.99, 1.408, 26.432], [1.998, 2.822, 26.435], [1.998, 4.235, 24.435], [7.991, 0.006, 28.439], [7.996, 1.423, 30.438], [2.004, 2.856, 30.453], [1.998, 4.238, 28.431], [7.983, 5.634, 16.435], [7.989, 7.058, 18.426], [1.997, 8.482, 18.424], [1.997, 9.91, 16.431], [7.991, 5.655, 20.431], [7.991, 7.062, 22.432], [1.998, 8.474, 22.436], [1.998, 9.88, 20.434], [7.991, 5.649, 24.428], [7.99, 7.064, 26.423], [1.997, 8.479, 26.436], [1.998, 9.888, 24.434], [7.992, 5.654, 28.417], [7.996, 7.049, 30.424], [2.002, 8.481, 30.457], [1.998, 9.882, 28.443], [4.0, 0.031, 16.401], [3.996, 1.41, 18.427], [5.993, 2.823, 18.436], [5.992, 4.196, 16.411], [3.995, -0.004, 20.425], [3.995, 1.412, 22.424], [5.992, 2.827, 22.429], [5.993, 4.242, 20.43], [3.996, 0.002, 24.426], [3.996, 1.409, 26.429], [5.993, 2.824, 26.436], [5.993, 4.235, 24.434], [3.994, 0.001, 28.431], [3.989, 1.415, 30.428], [5.986, 2.845, 30.455], [5.993, 4.236, 28.436], [4.002, 5.631, 16.431], [3.998, 7.062, 18.422], [5.994, 8.483, 18.424], [5.993, 9.899, 16.424], [3.995, 5.657, 20.43], [3.996, 7.061, 22.435], [5.993, 8.475, 22.432], [5.993, 9.883, 20.431], [3.996, 5.651, 24.437], [3.996, 7.066, 26.437], [5.994, 8.481, 26.43], [5.993, 9.889, 24.429], [3.994, 5.653, 28.436], [3.99, 7.029, 30.464], [5.988, 8.458, 30.432], [5.992, 9.882, 28.437]]}, "run_times": ["r²SCAN+rVV10 relaxation of a strained layer in VASP, 2 runs (4 to 32 atoms): 65 to 989 s each on 16 vCPUs (AMD EPYC, Intel Xeon).", "r²SCAN and HSE06 levels of a strained layer in VASP, 2 runs (4 to 32 atoms): 246 to 1,545 s each on 16 vCPUs (AMD EPYC, Intel Xeon).", "r²SCAN levels of a strained layer, without and with spin–orbit coupling, in VASP, 2 runs (4 to 32 atoms): 62 to 720 s each on 16 vCPUs (AMD EPYC, Intel Xeon).", "r²SCAN relaxation of the superlattice in VASP (128 atoms): 1,287 s on 60 vCPUs (Intel Xeon)."]}